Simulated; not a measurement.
{"formula": "Cu3TaSe3S", "space_group": "R3m", "property": "elastic stiffness", "method": {"name": "r²SCAN, from the stresses under strains of about 1% with the atoms relaxed, at 0 K", "program": "dft", "known_error": "In our tests of r²SCAN on semiconductors and insulators without moments, the bulk modulus was typically 6% from the measured one (167 crystals), and the shear modulus 4%, mostly too high (57)."}, "notes": ["The constants are the independent ones, in Voigt's notation, with x along a and y in the plane of a and b.", "The first three moduli are a polycrystal's, as Hill's means of Reuss's and Voigt's bounds, and they give the sound speeds and the Debye temperature. The hydrostatic bulk modulus is a single crystal's, in the limit of zero pressure. The minimum conductivity is Cahill's estimate of what vibrations alone would carry in the same solid fully disordered, at high temperature, and isn't the crystal's.", "An elastically stable crystal can still have unstable vibrations.", "The values leave out spin–orbit coupling.", "The remaining notes are on the crystal's structure and ground state.", "r²SCAN puts Cu's and Ag's filled d levels too high, so such a compound's gap is typically 0.6 to 1.1 eV too narrow, and can close."], "values": {"bulk_modulus_GPa": 39.3, "shear_modulus_GPa": 25.2, "young_modulus_GPa": 62.4, "poisson_ratio": 0.24, "elastically_stable": true, "elastic_constants_GPa": {"C11": 74.1, "C12": 22.3, "C13": 24.5, "C33": 63.1, "C44": 28.7, "C14": 6.6}, "density_g_per_cm3": 5.98, "hydrostatic_bulk_modulus_GPa": 39.2, "bulk_modulus_bounds_GPa": [39.2, 39.3], "shear_modulus_bounds_GPa": [24.5, 26.0], "universal_anisotropy_index": 0.31, "bulk_over_shear_modulus": 1.56, "young_moduli_along_x_y_z_GPa": [59.8, 59.8, 50.6], "linear_compressibilities_along_x_y_z_per_TPa": [7.91, 7.91, 9.71], "longitudinal_sound_speed_km_per_s": 3.49, "transverse_sound_speed_km_per_s": 2.05, "mean_sound_speed_km_per_s": 2.28, "debye_temperature_K": 241, "minimum_lattice_thermal_conductivity_W_per_m_K": 0.53}, "structure": {"cell": {"a": 7.89, "c": 9.894}, "sites": [["Cu", "9b", 0.1637, 0.8363, 0], ["Ta", "3a", 0, 0, 0.1703], ["Se", "9b", 0.1689, 0.8311, 0.25], ["S", "3a", 0, 0, 0.9368]], "relaxed_in": "r²SCAN", "starting_structure": "a calculated one from the Materials Project"}, "ground_state": {"method": "r²SCAN", "program": "dft", "energy_above_hull_meV_per_atom": 0, "magnetic_order": "none"}, "run_times": {"this_property": ["r²SCAN relaxation in a fixed cell for the elastic constants, 4 runs (8 atoms, 108 k-points, 5 steps): 17 to 26 s each on 16 vCPUs (AMD EPYC), summing to 82 s.", "r²SCAN relaxation in a fixed cell for the elastic constants (8 atoms, 108 k-points, 2 steps): 21 s on 4 vCPUs (AMD EPYC).", "Together these used 23 vCPU-minutes."]}}